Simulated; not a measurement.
{"formula": "CaZn5Ga2", "space_group": "Immm", "property": "electric field gradients and quadrupole couplings", "method": {"name": "r²SCAN", "program": "dft", "known_error": "In our tests on 74 crystals, 83 quadrupole couplings of various elements lay typically 10% from the measured ones, and within 25% four times in five, though small ones can be far off."}, "notes": ["The gradients are for atoms at rest. Vzz is the tensor's principal value of largest size. A coupling is the size of eQVzz/h, for the isotope's tabulated quadrupole moment Q (Stone, IAEA, INDC(NDS)-0833, 2021). A site's number counts its element's sites in the structure's order."], "caution": "Some of these results are doubtful; see the notes after them.", "structure": {"cell": {"a": 4.006, "b": 7.13, "c": 9.739}, "sites": [["Ca", "2a", 0, 0, 0], ["Zn", "2d", 0.5, 0, 0.5], ["Zn", "8l", 0, 0.1832, 0.3638], ["Ga", "4j", 0.5, 0, 0.2451]], "relaxed_in": "r²SCAN", "starting_structure": "a calculated one from the Alexandria database"}, "values": {"sites": {"Ca": {"Vzz_1e21_V_per_m2": -0.9, "asymmetry": 0.64, "isotope": "43Ca", "quadrupole_coupling_size_MHz": 0.884, "highest_NQR_line_MHz": 0.181}, "Zn1": {"Vzz_1e21_V_per_m2": -3.99, "asymmetry": 0.63, "isotope": "67Zn", "quadrupole_coupling_size_MHz": 11.8, "highest_NQR_line_MHz": 3.31}, "Zn2": {"Vzz_1e21_V_per_m2": -2.52, "asymmetry": 0.36, "isotope": "67Zn", "quadrupole_coupling_size_MHz": 7.44, "highest_NQR_line_MHz": 2.18}, "Ga": {"Vzz_1e21_V_per_m2": 2.19, "asymmetry": 0.4, "Vzz_axis": "along a", "isotope": "69Ga", "quadrupole_coupling_size_MHz": 9.05, "highest_NQR_line_MHz": 4.64}}}, "ground_state": {"method": "r²SCAN", "program": "dft", "energy_above_hull_meV_per_atom": 57, "magnetic_order": "none"}, "notes_on_the_results": {"notes": ["By Löwdin's projections, Ga's p orbital along the axis of Vzz holds 1.10 electrons, and the two across it 1.16 each on average. These counts move charge from anions to cations, so they compare only between sites with like neighbours, and to about 0.03 electron. In our tests an imbalance of under 0.2 electron followed the gradient poorly.", "At Ca, Zn1 and Zn2, a coarser mesh of k-points may change the gradient by up to a quarter, or by 0.04 × 10²¹ V/m² where it is small."]}, "run_times": {"this_property": ["r²SCAN single point with electric field gradients, 2 runs (8 atoms): 12 s (1,536 k-points) and 22 s (2,880 k-points) on 16 vCPUs (AMD EPYC).", "r²SCAN single point (8 atoms, 640 k-points): 29 s on 4 vCPUs (AMD EPYC).", "Together these used 11 vCPU-minutes."]}}